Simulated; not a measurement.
{"formula": "Cs2Mn3Se4", "space_group": "Ibam", "property": "electric field gradients and quadrupole couplings", "method": {"name": "r²SCAN+rVV10", "program": "dft", "known_error": "In our tests on 74 crystals, none a known magnet or with a U, 83 quadrupole couplings lay typically 10% from the measured ones, but small ones can be far off, and in four salts with nearly degenerate d orbitals Fe's Mössbauer splittings were mostly 1.6 to 3 times too large."}, "notes": ["The gradients are for atoms at rest. Vzz is the tensor's principal value of largest size. A coupling is the size of eQVzz/h, for the isotope's tabulated quadrupole moment Q (Stone, IAEA, INDC(NDS)-0833, 2021). A site's number counts its element's sites in the structure's order.", "The gradients are those of the magnetic state, whose order, uneven filling of the orbitals or slight distortion can give a site a gradient or an asymmetry that the structure's symmetry forbids. Where it makes a site's atoms differ, the largest is given. An NQR line leaves out the hyperfine field of that order, which would split it.", "The remaining notes are on the crystal's structure and ground state.", "Without a U, the gap in r²SCAN+rVV10 of a compound with moments on an open d shell can be several times too narrow.", "r²SCAN+rVV10 can choose the wrong magnetic order, or give one to a crystal that really has none."], "structure": {"cell": {"a": 6.028, "b": 11.869, "c": 14.532}, "sites": [["Cs", "8j", 0.2339, 0.3793, 0], ["Mn", "4a", 0, 0, 0.25], ["Mn", "8g", 0, 0.2599, 0.25], ["Se", "16k", 0.2301, 0.1312, 0.1508]], "relaxed_in": "r²SCAN+rVV10", "starting_structure": "a calculated one from the Materials Project"}, "values": {"sites": {"Cs": {"Vzz_1e21_V_per_m2": -3.86, "asymmetry": 0.6, "isotope": "133Cs", "quadrupole_coupling_size_MHz": 0.32, "highest_NQR_line_MHz": 0.066}, "Mn1": {"Vzz_1e21_V_per_m2": -1.74, "asymmetry": 0.34, "Vzz_axis": "along b", "isotope": "55Mn", "quadrupole_coupling_size_MHz": 13.9, "highest_NQR_line_MHz": 4.07}, "Mn2": {"Vzz_1e21_V_per_m2": -1.22, "asymmetry": 0.11, "Vzz_axis": "at 67° to its shortest bond (to Se)", "isotope": "55Mn", "quadrupole_coupling_size_MHz": 9.7, "highest_NQR_line_MHz": 2.9}, "Se": {"Vzz_1e21_V_per_m2": -6.15, "asymmetry": 0.29}}}, "ground_state": {"method": "r²SCAN+rVV10", "program": "dft", "energy_above_hull_meV_per_atom": 0, "magnetic_order": "antiferromagnetic"}, "notes_on_the_results": {"notes": ["By Löwdin's projections, Mn1's d orbitals hold 5.39 electrons, and dxy + dx²−y² − (dxz + dyz)/2 − dz² is −0.03, with z along the axis of Vzz; Mn2's d orbitals hold 5.44 electrons, and dxy + dx²−y² − (dxz + dyz)/2 − dz² is −0.01, with z along the axis of Vzz. These counts move charge from anions to cations, so they compare only between sites with like neighbours, and to about 0.03 electron. A positive imbalance makes Vzz more positive, but uneven p orbitals, which aren't counted, often outweigh it."]}, "run_times": {"this_property": ["r²SCAN+rVV10 single point with electric field gradients (18 atoms, 80 k-points, spin-polarised): 76 s on 16 vCPUs (AMD EPYC).", "r²SCAN+rVV10 single point (18 atoms, 80 k-points, spin-polarised): 78 s on 16 vCPUs (AMD EPYC).", "Together these used 41 vCPU-minutes."]}}